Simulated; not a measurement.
{"formula": "Cs4Zr6BBr17", "space_group": "P-42_1m", "property": "effective masses", "method": {"name": "r²SCAN+rVV10 without spin–orbit coupling or phonons, as the bare bands' conductivity masses, averaged over each edge's carriers at 300 K", "program": "The DFT code and BoltzTraP2 26.3.1"}, "notes": ["A carrier's mass is the harmonic mean over directions.", "The distance to the next band is the least at one k-point, among the states within 0.1 eV of the edge.", "A density-of-states mass gives the effective density of states at 300 K, and can lie under the conductivity mass where a band isn't parabolic.", "Values are capped at 50 mₑ. A heavier mass is only rough, and the interpolation's noise can make it far too light.", "The remaining notes are on the crystal's structure and ground state.", "The gap of a halide in r²SCAN+rVV10 is typically 25 to 35% too narrow, by our tests."], "caution": "Some of these results are doubtful; see the notes after them.", "structure": {"cell": {"a": 12.545, "c": 11.512}, "sites": [["Cs", "8f", 0.024, 0.2231, 0.1611], ["Zr", "4e", 0.0936, 0.5936, 0.5191], ["Zr", "4e", 0.0937, 0.5937, 0.8059], ["Zr", "4e", 0.3687, 0.8687, 0.3406], ["B", "2c", 0, 0.5, 0.6626], ["Br", "2a", 0, 0, 0], ["Br", "2c", 0, 0.5, 0.3296], ["Br", "2c", 0, 0.5, 0.9955], ["Br", "4e", 0.2053, 0.7053, 0.3366], ["Br", "4e", 0.2075, 0.7075, 0.9779], ["Br", "4e", 0.2128, 0.7128, 0.6634], ["Br", "8f", 0.0408, 0.2403, 0.4989], ["Br", "8f", 0.045, 0.2431, 0.8242]], "relaxed_in": "r²SCAN+rVV10", "starting_structure": "a calculated one from the Materials Project"}, "values": {"electron_mass_mₑ": 22, "electron_masses_by_direction_mₑ": {"in the ab plane": "over 50", "along c": 9.1}, "electron_density_of_states_mass_mₑ": 9.7, "effective_density_of_conduction_states_at_300_K_per_cm3": 7.6e+20, "conduction_bottom_at": "M", "distance_to_the_next_conduction_band_eV": 0.0, "hole_mass_mₑ": 5.3, "hole_masses_by_direction_mₑ": {"in the ab plane": 4.0, "along c": 15}, "hole_density_of_states_mass_mₑ": 3.3, "effective_density_of_valence_states_at_300_K_per_cm3": 1.5e+20, "valence_top_at": "Z", "distance_to_the_next_valence_band_eV": 0.0}, "ground_state": {"method": "r²SCAN+rVV10", "program": "dft", "energy_above_hull_meV_per_atom": 0, "magnetic_order": "none"}, "notes_on_the_results": {"notes": ["Electrons, whose edge lies at M: 74 mₑ in the ab plane and 9.12 along c, with a harmonic mean of 21.9. Their density-of-states mass, with all bands and valleys, is 9.73 mₑ. Two bands meet at the edge, to within 5 meV."], "on_the_method": {"known_error": "We have no test on bands as narrow as its electrons' and holes', whose masses depend strongly on the functional, and whose real carriers often hop as small polarons."}}, "run_times": {"this_property": ["r²SCAN+rVV10 single point with band energies, 5 runs (56 atoms, 8 k-points): from 24 s (bands at 9 k-points) to 9.9 min (bands at 320 k-points) on 16 vCPUs (AMD EPYC), summing to 23 min.", "BoltzTraP2, band interpolation and Boltzmann transport (56 atoms, 8 bands, 70 irreducible k-points): 3 s on 4 vCPUs (AMD EPYC).", "Together these used 6.2 vCPU-hours."]}}